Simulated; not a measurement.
{"formula": "Sb3O4F", "space_group": "P2_1/c", "property": "Mössbauer parameters", "of": {"nucleus": "121Sb"}, "method": {"name": "r²SCAN", "program": "dft", "known_error": "In our tests its isomer shifts missed 16 measured ones by 0.5 mm/s on average, and its quadrupole couplings missed 83 measured ones of various elements, three of them Sb's, by 10% in the median."}, "notes": ["The parameters are for atoms at rest. Velocities are for the γ ray of 37.13 keV. The coupling is eQVzz, for the ground level's tabulated quadrupole moment Q of −543 mb (Stone, IAEA, INDC(NDS)-0833, 2021). A site's number counts its element's sites in the structure's order.", "The isomer shift is against InSb, from the density at the nucleus by a straight line that is fitted to the measured shifts of 16 sites. In our tests that line put InSb itself at +0.47 mm/s, and not at zero. How well it ranks similar crystals hasn't been tested.", "Spin–orbit coupling is left out, which can move the gradients at and beside Sb. In our tests it moved some heavy elements' by next to nothing, and Bi's in Bi₂Se₃ by over half.", "The remaining notes are on the crystal's structure and ground state.", "The gap in r²SCAN is typically 20 to 30% too narrow, by our tests."], "structure": {"cell": {"a": 5.657, "b": 4.788, "c": 20.553, "beta": 94.27}, "sites": [["Sb", "4e", 0.1825, 0.0715, 0.0811], ["Sb", "4e", 0.2092, 0.0587, 0.7348], ["Sb", "4e", 0.3102, 0.5186, 0.9282], ["O", "4e", 0.1045, 0.1231, 0.6423], ["O", "4e", 0.0937, 0.6689, 0.7301], ["O", "4e", 0.1173, 0.6968, 0.4689], ["O", "4e", 0.3775, 0.1685, 0.5297], ["F", "4e", 0.3972, 0.6819, 0.3613]], "relaxed_in": "r²SCAN", "starting_structure": "a calculated one from the Materials Cloud three-dimensional crystals database, as copied in the data set Massive Atomic Diversity"}, "values": {"sites": {"Sb1": {"isomer_shift_mm_per_s": -4.18, "quadrupole_coupling_mm_per_s": 17.03, "Vzz_1e21_V_per_m2": -38.8, "asymmetry": 0.14, "Vzz_axis": "at 51° to its shortest bond (to O)"}, "Sb2": {"isomer_shift_mm_per_s": -2.93, "quadrupole_coupling_mm_per_s": 16.47, "Vzz_1e21_V_per_m2": -37.6, "asymmetry": 0.13, "Vzz_axis": "at 57° to its shortest bond (to O)"}, "Sb3": {"isomer_shift_mm_per_s": -4.3, "quadrupole_coupling_mm_per_s": 17.39, "Vzz_1e21_V_per_m2": -39.7, "asymmetry": 0.44, "Vzz_axis": "at 37° to its shortest bond (to O)"}}, "mean_isomer_shift_mm_per_s": -3.81}, "ground_state": {"method": "r²SCAN", "program": "dft", "energy_above_hull_meV_per_atom": 0, "magnetic_order": "none"}, "notes_on_the_results": {"notes": ["By Löwdin's projections, Sb1's valence shell holds 1.71 s and 1.85 p electrons, of which the p orbital along the axis of Vzz holds 0.84 electrons, and the two across it 0.51 each on average; Sb2's valence shell holds 1.68 s and 1.90 p electrons, of which the p orbital along the axis of Vzz holds 0.88 electrons, and the two across it 0.51 each on average; Sb3's valence shell holds 1.72 s and 1.82 p electrons, of which the p orbital along the axis of Vzz holds 0.83 electrons, and the two across it 0.50 each on average. These counts move charge from anions to cations, so they compare only between sites with like neighbours, and to about 0.03 electron. In our tests such counts followed large changes of a gradient, but not always those of about 10%. In a few test crystals an s electron was worth about −19 mm/s of shift, and a p electron +1."]}, "run_times": {"this_property": ["r²SCAN single point with electric field gradients (32 atoms, 84 k-points): 17 s on 16 vCPUs (AMD EPYC).", "r²SCAN single point (32 atoms, 84 k-points): 30 s on 16 vCPUs (AMD EPYC).", "Together these used 13 vCPU-minutes."]}}